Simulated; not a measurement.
{"formula": "CuCrTiS4", "space_group": "Ima2", "property": "magnetic moments under pressure", "method": {"name": "r²SCAN, from cells of slightly less and more volume with the shape and atoms relaxed, at 0 K", "program": "dft", "known_error": "In our tests of r²SCAN on three strongly magnetic metals, the net moment's fall with pressure was within 12% of the measured one in two of them, but three times too small in YFe₂, and in 29 crystals whose d ln m/d ln V was 1 or more, another meta-GGA found no magnetic order in half, and typically differed by a factor of two in the rest."}, "notes": ["The remaining notes are on the crystal's structure and ground state.", "r²SCAN can give a metal moments that are too large, or that the real one lacks, and can choose the wrong order."], "caution": "The crystal's structure or ground state is in some doubt; see the notes after the results.", "values": {"log_moment_slope_with_log_volume": 0.43, "hydrostatic_bulk_modulus_GPa": 97.0}, "structure": {"cell": {"a": 7.097, "b": 9.894, "c": 6.975}, "sites": [["Cu", "4b", 0.25, 0.1247, 0], ["Cr", "4a", 0, 0, 0.4995], ["Ti", "4b", 0.25, 0.7493, 0.2471], ["S", "4b", 0.25, 0.5047, 0.2339], ["S", "4b", 0.25, 0.5052, 0.7655], ["S", "8c", 0.0103, 0.7444, 0.9993]], "relaxed_in": "r²SCAN", "starting_structure": "a calculated one from the Alexandria database"}, "ground_state": {"method": "r²SCAN", "program": "dft", "energy_above_hull_meV_per_atom": 0, "magnetic_order": "antiferromagnetic"}, "notes_on_the_results": {"notes": ["With 2% less and more volume (steps of 0.02 in ln V), and the shape and atoms relaxed, in the same magnetic order, the pressure changes by +2.04 and −1.84 GPa, which is a bulk modulus of 97.0 GPa. Each 1% of volume changes a by 0.31%, b by 0.35% and c by 0.34%.", "The integral of the spin density's size, which is 0.49 μB per atom, changes by −0.85% when squeezed and by +0.88% when stretched, so d ln m/d ln V is 0.43.", "The remaining notes are on the crystal's structure and ground state.", "The crystal's structure is within 0.1 Å of space group Imma.", "The ground state's bands, in r²SCAN, touch or overlap only slightly, and that functional can close a real gap."]}, "run_times": {"this_property": ["r²SCAN relaxation in a fixed cell, 6 runs (28 atoms, 200 k-points, spin-polarised): from 55 s (1 step) to 2.9 min (8 steps) on 16 vCPUs (AMD EPYC), summing to 11 min."]}}